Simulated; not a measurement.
{"material": "amorphous SiO₂/largely crystalline HfO₂ with an oxide layer of 75% Dy and 25% Sr", "family": "dipole layers between amorphous silica and largely crystalline hafnia", "design": {"dopant": "Dy", "codopant": "Sr", "share": 25}, "added_cations_1e14_per_cm2": {"Dy": 5.44, "Sr": 1.81}, "method": "Learned potentials made this structure. NEP89 quenched the two films, and PET-MAD relaxed them, and then, with every mass set to 25 u, melted the middle of the stack at 5000 K, held it at 3200 K for 4.5 ps, cooled it to 1400 K in 9 ps and then to 100 K, and relaxed it. r²SCAN in our DFT code at 500 eV (PAW, Γ point, dipole correction) then relaxed it for up to 12 steps, towards 0.12 eV/Å. Atoms tagged 0 stayed where the potentials put them, and those tagged 2 moved as one body. The undoped stacks' and crystalline oxides' values were calculated beforehand in our DFT code, with the same PAW files. A threshold shift is the vacuum step of a blank, which is the same stack with a layer of HfO₂, less this stack's. The learned potential is poor for open 4f shells, so it melted Y in place of Dy, and only the DFT relaxation tells the two apart. There Dy is trivalent, with its 4f electrons held in the core, so their levels are left out of the gap.", "check_against_measurements": "This method missed its check: for six elements, differences between mean shifts were 0.32 V off, where 0.25 was allowed and predicting no change gives 0.44. That supports a large change's direction, and not its size. The other quantities are unchecked. Measured with Dy alone, in other stacks: about −0.25 V from a 1 nm cap, of which an unknown share reached the interface (Van Elshocht et al., Journal of Vacuum Science and Technology B 27, 209, 2009). Measured with Sr alone, in other stacks: the most negative of five caps of unknown dose (Kirsch et al., Applied Physics Letters, 2008), whose shifts were 0.25 to 0.6 V in size (Sivasubramani et al., VLSI Symposium 2007).", "limits": "There is no silicon channel, gate metal or fixed charge, and the layer was put at the interface by hand. The potentials have no explicit long-range electrostatics. PET-MAD's energies favour large dipoles more than r²SCAN's do, so it probably exaggerates differences between layers. The slab's free faces can set its gap. The melt's height is fixed by an assumed volume for each oxide, which the added thickness mostly repeats.", "note": "This is one small glass. Its step scatters from glass to glass by 0.6 to 1.2 V, depending on the layer, so only the mean of many is a prediction. A state's shares are as our DFT code divides it among the atoms, and another division would give other shares.", "caution": "Some of these results are doubtful; see the notes after them.", "zero_of_the_shifts": "The blank only adds HfO₂ to HfO₂, which should shift nothing, yet its vacuum step lies 0.26 ± 0.05 V from that of the stack with no layer, for an unknown cause. So the zero of these shifts is unsure by about that much, and those from the blank were mostly more negative than the measured ones.", "threshold_shift_of_all_cells_V": {"mean": -0.654, "standard_error": 0.077, "cells": 128, "mean_from_the_stack_with_no_layer": -0.39}, "r2SCAN": {"vacuum_step_hafnia_less_silica_eV": -1.441, "slab_gap_eV": 4.263, "highest_filled_state_shares": {"O": 0.95, "Si": 0.02, "Hf": 0.03, "Dy": 0.01, "Sr": 0.0}, "lowest_empty_state_shares": {"O": 0.43, "Si": 0.0, "Hf": 0.55, "Dy": 0.01, "Sr": 0.01}, "threshold_shift_V": 0.076, "largest_force_left_eV_per_angstrom": 0.093, "dopants": {"Dy": {"effective_coordination_number": 5.0, "oxygen_bond_angstrom": 2.234, "share_of_its_oxygens_on_Si": 0.73, "share_of_its_oxygens_on_Hf": 0.42}, "Sr": {"effective_coordination_number": 5.41, "oxygen_bond_angstrom": 2.536, "share_of_its_oxygens_on_Si": 0.31, "share_of_its_oxygens_on_Hf": 0.77}}, "Si_O_Si_bridges": 38, "oxygens_on_one_Si": 20, "O_O_bonds": 0}, "structure_from_the_learned_potentials": {"cell_angstrom": [10.5, 10.5, 29.0], "elements": "O O O O O Si Si O Si Si Si Si O O O O O O Si O O O Si O Si Si O Si Si O O O O O O Si O O O O Si O O O O Si Si Si O O O Si Si Si O O O O O O O Si O O O Si O O Si Si O O Hf O O O Hf Hf O O O O Hf O O Hf O O Hf O Hf O O O Hf O O O O O Hf Hf O O O O O O O Hf O O O O O O O Hf Hf Hf Hf O O O O O Hf O O Hf Hf O O Hf Hf O O Hf Hf O Hf Hf O O Dy O O Dy Sr Dy O Dy O O Sr O O O O O Dy O Dy", "tags": "0001110111010010110000111011001110100011000101001010110000100111100011111221121121211121112222111222211222222112111211222111222222121121121112211111111111111111111", "positions_angstrom": [[0.65, 7.372, 8.55], [7.923, 1.244, 8.778], [8.606, 9.774, 5.765], [8.822, 7.821, 14.776], [2.827, 7.998, 12.831], [7.918, 6.599, 9.912], [7.054, 9.508, 6.208], [6.685, 6.558, 10.968], [8.032, 2.846, 9.198], [5.744, 7.064, 12.187], [3.577, 5.791, 7.14], [3.189, 8.173, 11.291], [9.646, 9.429, 8.073], [1.666, 3.479, 5.213], [8.865, 7.905, 10.057], [0.365, 2.667, 7.311], [10.154, 5.678, 15.731], [3.994, 2.056, 11.727], [6.63, 6.561, 6.943], [2.725, 1.775, 6.835], [2.504, 6.864, 6.541], [7.392, 6.573, 8.388], [2.638, 1.551, 12.449], [1.488, 1.155, 11.349], [7.362, 6.99, 14.649], [6.426, 0.661, 8.516], [5.633, 0.46, 9.863], [9.97, 4.342, 10.815], [10.016, 9.482, 6.505], [9.395, 3.806, 5.441], [9.403, 2.977, 10.116], [8.816, 5.382, 10.369], [4.848, 8.233, 11.37], [0.58, 0.2, 6.322], [8.147, 2.115, 14.46], [1.262, 1.297, 7.325], [8.175, 3.65, 7.754], [7.003, 2.709, 5.514], [6.746, 3.344, 10.077], [3.096, 4.54, 11.162], [0.353, 3.848, 6.165], [1.536, 0.612, 8.753], [5.041, 6.431, 7.232], [0.795, 4.866, 10.021], [3.737, 4.37, 6.395], [1.537, 2.033, 15.115], [5.783, 1.675, 5.824], [3.136, 2.977, 5.83], [10.256, 4.346, 12.405], [4.432, 2.27, 5.096], [2.434, 6.933, 10.615], [7.929, 3.869, 6.167], [2.306, 5.38, 10.045], [1.561, 10.493, 10.226], [6.676, 9.743, 7.781], [6.801, 7.912, 6.038], [5.627, 1.62, 7.458], [6.175, 0.134, 5.382], [6.349, 0.555, 13.337], [0.434, 5.36, 6.782], [0.163, 8.031, 6.088], [10.142, 8.474, 9.262], [0.415, 9.369, 10.376], [6.653, 7.012, 16.08], [2.936, 9.608, 10.549], [0.928, 6.899, 6.994], [2.892, 5.455, 8.572], [7.207, 5.324, 6.056], [6.588, 1.841, 14.232], [10.262, 7.228, 15.305], [2.053, 2.553, 13.601], [3.149, 0.184, 13.152], [3.229, 2.355, 18.349], [1.51, 0.091, 21.891], [10.254, 8.196, 23.901], [6.691, 6.605, 20.301], [6.667, 7.832, 17.979], [3.257, 1.508, 22.374], [3.204, 6.344, 20.157], [6.704, 1.352, 20.256], [6.758, 0.138, 23.845], [8.308, 1.228, 17.97], [10.255, 6.756, 22.377], [7.029, 9.368, 19.514], [5.211, 6.446, 18.186], [8.421, 5.48, 19.803], [5.005, 7.871, 22.087], [3.503, 3.839, 19.795], [1.342, 0.049, 19.663], [5.028, 1.187, 18.13], [5.006, 9.344, 23.476], [8.517, 5.342, 21.891], [3.256, 0.138, 23.847], [8.503, 7.868, 22.089], [5.157, 10.306, 16.572], [4.745, 3.709, 17.289], [8.568, 3.868, 16.788], [6.752, 8.197, 23.904], [5.006, 2.622, 22.084], [6.758, 5.387, 23.846], [5.006, 4.094, 23.474], [1.698, 4.996, 19.756], [3.296, 1.023, 20.148], [10.259, 5.387, 23.851], [3.256, 5.389, 23.849], [3.257, 8.198, 23.901], [8.517, 0.091, 21.891], [1.508, 5.341, 21.892], [10.258, 0.136, 23.849], [10.443, 4.328, 17.266], [9.97, 4.308, 19.263], [8.507, 2.62, 22.089], [8.539, 6.936, 18.325], [9.898, 9.639, 18.872], [1.156, 6.066, 18.067], [1.506, 7.869, 22.09], [5.673, 3.171, 13.752], [4.34, 3.522, 15.394], [3.255, 6.759, 22.376], [6.754, 6.758, 22.377], [1.507, 9.344, 23.476], [6.897, 9.488, 16.665], [0.448, 3.098, 15.632], [10.278, 1.249, 20.3], [5.011, 0.095, 21.891], [10.258, 2.947, 23.898], [8.507, 9.342, 23.476], [6.755, 2.948, 23.9], [1.509, 2.619, 22.087], [1.509, 4.093, 23.476], [8.495, 0.343, 19.697], [3.259, 2.947, 23.9], [6.85, 4.212, 19.393], [5.067, 5.274, 19.749], [6.756, 1.51, 22.375], [10.276, 6.648, 20.3], [3.724, 9.209, 15.791], [8.51, 4.093, 23.476], [5.273, 10.482, 19.791], [4.832, 9.134, 18.286], [0.022, 7.758, 18.596], [10.258, 1.506, 22.374], [5.008, 5.344, 21.89], [1.657, 3.599, 18.159], [2.418, 5.789, 13.142], [0.906, 0.56, 15.027], [0.933, 7.295, 14.198], [2.09, 9.278, 14.47], [3.185, 7.472, 17.549], [5.24, 3.865, 11.528], [2.972, 2.145, 15.961], [9.129, 4.056, 14.355], [1.741, 8.663, 19.156], [3.238, 5.017, 14.916], [9.165, 10.483, 16.118], [4.769, 5.858, 12.58], [6.494, 7.767, 13.433], [0.232, 8.249, 16.501], [5.859, 1.659, 15.722], [7.637, 5.518, 14.074], [5.058, 0.035, 11.769], [1.86, 0.92, 18.026], [6.924, 2.814, 17.714]]}, "structure_after_r2SCAN": {"cell_angstrom": [10.5, 10.5, 29.0], "elements": "O O O O O Si Si O Si Si Si Si O O O O O O Si O O O Si O Si Si O Si Si O O O O O O Si O O O O Si O O O O Si Si Si O O O Si Si Si O O O O O O O Si O O O Si O O Si Si O O Hf O O O Hf Hf O O O O Hf O O Hf O O Hf O Hf O O O Hf O O O O O Hf Hf O O O O O O O Hf O O O O O O O Hf Hf Hf Hf O O O O O Hf O O Hf Hf O O Hf Hf O O Hf Hf O Hf Hf O O Dy O O Dy Sr Dy O Dy O O Sr O O O O O Dy O Dy", "tags": "0001110111010010110000111011001110100011000101001010110000100111100011111221121121211121112222111222211222222112111211222111222222121121121112211111111111111111111", "positions_angstrom": [[0.65, 7.372, 8.55], [7.923, 1.244, 8.778], [8.606, 9.774, 5.765], [8.842, 7.888, 14.562], [2.968, 8.036, 12.779], [7.959, 6.559, 9.887], [7.054, 9.508, 6.208], [6.732, 6.445, 10.938], [8.053, 2.834, 9.183], [5.748, 7.028, 12.074], [3.577, 5.791, 7.14], [3.207, 8.131, 11.21], [9.646, 9.429, 8.073], [1.666, 3.479, 5.213], [8.874, 7.883, 10.063], [0.365, 2.667, 7.311], [10.145, 5.739, 15.548], [4.07, 2.003, 11.601], [6.63, 6.561, 6.943], [2.725, 1.775, 6.835], [2.504, 6.864, 6.541], [7.392, 6.573, 8.388], [2.716, 1.576, 12.363], [1.519, 1.154, 11.326], [7.388, 7.052, 14.449], [6.426, 0.661, 8.516], [5.648, 0.441, 9.865], [10.002, 4.288, 10.749], [10.016, 9.482, 6.505], [9.395, 3.806, 5.441], [9.43, 2.916, 10.086], [8.888, 5.344, 10.256], [4.863, 8.13, 11.16], [0.58, 0.2, 6.322], [8.168, 2.136, 14.339], [1.262, 1.297, 7.325], [8.175, 3.65, 7.754], [7.003, 2.709, 5.514], [6.786, 3.347, 10.06], [3.102, 4.503, 11.146], [0.353, 3.848, 6.165], [1.536, 0.612, 8.753], [5.041, 6.431, 7.232], [0.826, 4.76, 9.938], [3.737, 4.37, 6.395], [1.592, 2.111, 14.965], [5.783, 1.675, 5.824], [3.136, 2.977, 5.83], [10.279, 4.323, 12.332], [4.432, 2.27, 5.096], [2.376, 6.873, 10.652], [7.929, 3.869, 6.167], [2.303, 5.326, 10.034], [1.56, 10.482, 10.215], [6.676, 9.743, 7.781], [6.801, 7.912, 6.038], [5.627, 1.62, 7.458], [6.175, 0.134, 5.382], [6.345, 0.576, 13.287], [0.434, 5.36, 6.782], [0.163, 8.031, 6.088], [10.139, 8.474, 9.264], [0.401, 9.374, 10.382], [6.682, 7.052, 15.881], [2.926, 9.572, 10.496], [0.928, 6.899, 6.994], [2.892, 5.455, 8.572], [7.207, 5.324, 6.056], [6.603, 1.889, 14.13], [10.278, 7.271, 15.077], [2.174, 2.645, 13.479], [3.197, 0.225, 13.11], [3.247, 2.369, 18.195], [1.534, 0.115, 21.671], [10.278, 8.22, 23.681], [6.716, 6.642, 20.076], [6.695, 7.848, 17.784], [3.281, 1.532, 22.155], [3.237, 6.371, 19.932], [6.736, 1.38, 20.025], [6.782, 0.162, 23.626], [8.36, 1.235, 17.749], [10.279, 6.78, 22.158], [7.063, 9.394, 19.305], [5.247, 6.461, 17.98], [8.452, 5.524, 19.591], [5.029, 7.895, 21.868], [3.518, 3.856, 19.638], [1.357, 0.056, 19.455], [5.04, 1.2, 17.949], [5.03, 9.368, 23.256], [8.541, 5.366, 21.672], [3.28, 0.162, 23.628], [8.527, 7.892, 21.87], [5.179, 10.331, 16.388], [4.79, 3.757, 17.202], [8.595, 3.912, 16.636], [6.776, 8.221, 23.684], [5.03, 2.646, 21.864], [6.782, 5.411, 23.627], [5.03, 4.118, 23.255], [1.732, 5.02, 19.564], [3.312, 1.041, 19.952], [10.283, 5.411, 23.631], [3.28, 5.413, 23.629], [3.281, 8.222, 23.682], [8.541, 0.115, 21.672], [1.532, 5.365, 21.672], [10.282, 0.16, 23.629], [10.483, 4.382, 17.093], [10.016, 4.354, 19.092], [8.53, 2.643, 21.869], [8.574, 6.966, 18.101], [9.93, 9.649, 18.686], [1.176, 6.084, 17.854], [1.53, 7.893, 21.871], [5.711, 3.223, 13.644], [4.391, 3.604, 15.309], [3.279, 6.782, 22.157], [6.778, 6.782, 22.158], [1.53, 9.368, 23.257], [6.92, 9.53, 16.471], [0.495, 3.18, 15.455], [10.302, 1.277, 20.087], [5.035, 0.119, 21.671], [10.282, 2.971, 23.679], [8.531, 9.366, 23.257], [6.778, 2.972, 23.68], [1.533, 2.643, 21.868], [1.533, 4.117, 23.256], [8.533, 0.364, 19.48], [3.282, 2.971, 23.681], [6.894, 4.237, 19.232], [5.098, 5.274, 19.528], [6.779, 1.533, 22.156], [10.293, 6.706, 20.081], [3.75, 9.215, 15.621], [8.534, 4.117, 23.256], [5.312, 10.494, 19.584], [4.863, 9.147, 18.082], [0.053, 7.788, 18.367], [10.282, 1.53, 22.155], [5.031, 5.368, 21.67], [1.675, 3.616, 17.992], [2.478, 5.822, 13.079], [0.949, 0.648, 14.842], [0.946, 7.314, 13.968], [2.081, 9.306, 14.369], [3.223, 7.463, 17.336], [5.252, 3.849, 11.457], [3.007, 2.225, 15.84], [9.125, 4.097, 14.232], [1.772, 8.676, 18.929], [3.28, 5.11, 14.903], [9.148, 10.564, 15.828], [4.78, 5.845, 12.533], [6.486, 7.843, 13.263], [0.283, 8.299, 16.257], [5.879, 1.736, 15.617], [7.67, 5.591, 13.856], [5.076, -0.072, 11.755], [1.873, 0.941, 17.834], [6.965, 2.821, 17.577]]}, "notes_on_the_results": {"known_limit": "Where our DFT code holds a lanthanide's 4f shell in the core, it uses pslibrary's PAW files with an added f projector. That projector was set by agreement with VASP, so a repeat in VASP isn't wholly independent. "}, "run_times": ["melt and quench of 2 cells with the learned potential PET-MAD, 64 runs (163 atoms): 3,008 to 5,317 s each on 4 vCPUs (AMD EPYC, Intel Xeon).", "r²SCAN relaxation in our DFT code, 128 runs (163 atoms): 132 to 800 s each on 16 vCPUs (AMD EPYC, Intel Xeon).", "HSE06 single point in our DFT code, 4 runs (163 atoms): 485 to 1,202 s each on 16 vCPUs (AMD EPYC, Intel Xeon)."]}